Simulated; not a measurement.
{"formula": "Li2Hg2IrO6", "space_group": "C2/m", "property": "Mössbauer parameters", "of": {"nucleus": "193Ir"}, "method": {"name": "r²SCAN", "program": "dft", "known_error": "These runs use the DFT code's usual PAW data, as the ground state did."}, "notes": ["The hyperfine field rests on the calculated magnetic order, leaves out its orbital and dipolar parts, which can be as large, and isn't given as a value. It has hardly been tested at this nucleus, and may be several times off.", "Spin–orbit coupling is left out, which can move the gradients at and beside Hg and Ir. In our tests it moved some heavy elements' by next to nothing, and Bi's in Bi₂Se₃ by over half.", "The gradients are those of the magnetic state, whose order, uneven filling of the orbitals or slight distortion can give a site a gradient or an asymmetry that the structure's symmetry forbids.", "The gradient at Ir depends on how its open d shell is filled, which spin–orbit coupling, left out here, can change. In our tests on four salts of Fe with nearly degenerate d orbitals, the splittings were mostly 1.6 to 3 times too large.", "The remaining notes are on the crystal's structure and ground state.", "The magnetic orders were compared without spin–orbit coupling, which is strong on Ir, and can change which is lowest.", "r²SCAN can choose the wrong magnetic order, or give one to a crystal that really has none."], "caution": "The crystal's structure or ground state is in some doubt; see the notes after the results.", "structure": {"cell": {"a": 5.047, "b": 9.609, "c": 6.543, "beta": 118.43}, "sites": [["Li", "4g", 0, 0.3235, 0], ["Hg", "4h", 0, 0.1488, 0.5], ["Ir", "2a", 0, 0, 0], ["O", "4i", 0.4065, 0, 0.1738], ["O", "8j", 0.0393, 0.159, 0.819]], "relaxed_in": "r²SCAN", "starting_structure": "a calculated one from the Alexandria database"}, "values": {"sites": {"Ir": {"isomer_shift_mm_per_s": 0.69, "quadrupole_splitting_mm_per_s": 4.43, "Vzz_1e21_V_per_m2": 28.2, "asymmetry": 0.34, "Vzz_axis": "at 89° to its shortest bond (to O)", "contact_hyperfine_field_T": null}}}, "ground_state": {"method": "r²SCAN", "program": "dft", "energy_above_hull_meV_per_atom": 68, "magnetic_order": "ferromagnetic", "kind_of_order_is_decided_in_this_method": false}, "notes_on_the_results": {"notes": ["The parameters are for atoms at rest. Velocities are for the γ ray of 73 keV. The splitting has the sign of eQVzz, for the ground level's tabulated quadrupole moment Q of +751 mb (Stone, IAEA, INDC(NDS)-0833, 2021).", "At Ir the calculation gives a contact hyperfine field of −30.8 T, counted as positive along the crystal's net spin moment.", "By Löwdin's projections in the DFT code, Ir's d orbitals hold 6.61 electrons, and dxy + dx²−y² − (dxz + dyz)/2 − dz² is −0.09, with z along the axis of Vzz. These counts move charge from anions to cations, so they compare only between sites with like neighbours, and to about 0.03 electron. A positive imbalance makes Vzz more positive, but uneven p orbitals, which aren't counted, often outweigh it.", "The isomer shift is against Ir metal, from the density at the nucleus by a straight line that is fitted to the measured shifts of 7 sites. So few sites make the known error itself unsure, and five of them are complex ions, which we calculated in salts of our own choice.", "The remaining notes are on the crystal's structure and ground state.", "The magnetic order is undecided, since an order that lay near or below parallel spins in rougher runs has no final run on this structure.", "A distortion to a lower symmetry strains the crystal by up to 0.5% and shifts atoms by up to 0.03 Å, which is averaged out in the structure that is given.", "Without a U, the gap in r²SCAN of a compound with moments on an open d shell can be several times too narrow.", "We don't give the band gap with spin–orbit coupling, which is in doubt."]}, "run_times": {"this_property": ["r²SCAN single point with electric field gradients (22 atoms, 756 k-points, spin-polarised): 4.1 min on 16 vCPUs (Intel Xeon).", "r²SCAN single point with electric field gradients on a coarser k-mesh as a check (22 atoms, 360 k-points, spin-polarised): 1.9 min on 16 vCPUs (Intel Xeon).", "r²SCAN single point (22 atoms, 360 k-points, spin-polarised): 4.8 min on 16 vCPUs (Intel Xeon).", "Together these used 2.9 vCPU-hours."]}}